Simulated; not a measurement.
{"formula": "LaRh3Sn2", "space_group": "P6mm", "property": "Mössbauer parameters", "of": {"nucleus": "119Sn"}, "method": {"name": "r²SCAN", "program": "dft", "known_error": "In our tests its isomer shifts missed 27 measured ones by 0.12 mm/s on average, and its splittings were typically a quarter off, and too large for tin(II)."}, "notes": ["The parameters are for atoms at rest. Velocities are for the γ ray of 23.87 keV. The splitting has the sign of eQVzz, for the excited level's tabulated quadrupole moment Q of −132 mb (Stone, IAEA, INDC(NDS)-0833, 2021).", "The isomer shift is against CaSnO₃ or SnO₂, from the density at the nucleus by a straight line that is fitted to the measured shifts of 27 sites. How well it ranks similar crystals hasn't been tested.", "Spin–orbit coupling is left out, which can move the gradients at and beside Sn. In our tests it moved some heavy elements' by next to nothing, and Bi's in Bi₂Se₃ by over half."], "caution": "The crystal's structure or ground state is in some doubt; see the notes after the results.", "structure": {"cell": {"a": 5.789, "c": 4.201}, "sites": [["La", "1a", 0, 0, 0], ["Rh", "3c", 0.5, 0, 0.2147], ["Sn", "2b", "1/3", "2/3", 0.708]], "relaxed_in": "r²SCAN", "starting_structure": "a guess, made by putting other elements into another crystal's structure, and relaxing or resizing it with learned potentials"}, "values": {"sites": {"Sn": {"isomer_shift_mm_per_s": 1.58, "quadrupole_splitting_mm_per_s": 1.48, "Vzz_1e21_V_per_m2": -17.9, "asymmetry": 0, "Vzz_axis": "along c"}}}, "ground_state": {"method": "r²SCAN", "program": "dft", "energy_above_hull_meV_per_atom": 0, "magnetic_order": "none"}, "notes_on_the_results": {"notes": ["By Löwdin's projections, Sn's valence shell holds 1.32 s and 2.72 p electrons, of which the p orbital along the axis of Vzz holds 1.00 electrons, and the two across it 0.86 each on average. These counts move charge from anions to cations, so they compare only between sites with like neighbours, and to about 0.03 electron. In our tests an imbalance of under 0.2 electron followed the gradient poorly. In a few test crystals an s electron was worth about +3.6 mm/s of shift, and a p electron −0.4.", "The remaining notes are on the crystal's structure and ground state.", "The crystal's relaxation moved far from the starting structure."]}, "run_times": {"this_property": ["r²SCAN single point with electric field gradients, 2 runs (6 atoms): 30 s (1,815 k-points) and 58 s (3,920 k-points) on 4 vCPUs (AMD EPYC).", "r²SCAN single point (6 atoms, 972 k-points): 29 s on 4 vCPUs (AMD EPYC).", "Together these used 7.8 vCPU-minutes."]}}